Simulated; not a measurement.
{"formula": "Ag2CdSiTeSe3", "space_group": "Cm", "property": "doping limits", "method": {"name": "r²SCAN+rVV10 supercells of the charged native defects, at one k-point, corrected for their size, and set against HSE06's band edges", "program": "VASP 6.6.1, with our DFT code for the band edges and the permittivity, and pydefect 0.10.1 for the correction", "known_error": "Where two crystals' limits differed by 0.75 eV or more, the one with the lower value had reached the higher measured carrier density in 26 of 26 p-type pairs, mostly against three oxides, and 36 of 47 n-type ones, and in wide gaps the limits can be too hopeful by 0.7 eV or more."}, "notes": ["A limit is the Fermi level at which the first of these native defects costs nothing, and says nothing of whether a dopant dissolves or is shallow.", "The remaining notes are on the crystal's structure and ground state.", "r²SCAN+rVV10 puts Cu's and Ag's filled d levels too high, so such a compound's gap is typically 0.6 to 1.1 eV too narrow, and can close."], "structure": {"cell": {"a": 8.453, "b": 8.272, "c": 7.328, "beta": 124.04}, "sites": [["Ag", "4b", 0, 0.2284, 0], ["Cd", "2a", 0.4725, 0, 0.4823], ["Si", "2a", 0.965, 0, 0.4795], ["Te", "2a", 0.3234, 0, 0.7419], ["Se", "2a", 0.8543, 0, 0.7006], ["Se", "4b", 0.3675, 0.2787, 0.2518]], "relaxed_in": "r²SCAN+rVV10", "starting_structure": "a calculated one from the Open Quantum Materials Database"}, "values": {"host_band_gap_eV": 1.21, "p_type_limit_above_valence_band_eV": 0.05, "n_type_limit_below_conduction_band_eV": 0.55, "growth_for_these_limits": "the best for each doping"}, "ground_state": {"method": "r²SCAN+rVV10", "program": "our DFT code", "energy_above_hull_meV_per_atom": 62, "magnetic_order": "none"}, "notes_on_the_results": {"notes": ["The limits are from vacancies of Ag, Cd, Si, Te and Se; the vacancy of a whole SiTeSe₃ ion; interstitial Ag, Cd, Si, Te and Se; the antisites Se on Ag, Se on Cd, Se on Si, Te on Ag, Te on Cd, Te on Si, Ag on Se, Ag on Te, Cd on Se, Cd on Te, Cd on Ag, Si on Ag, Si on Cd, Ag on Cd, Cd on Si, Si on Se and Si on Te. Net charges are in brackets, with any spin. With its electrons paired, each is taken at its usual charges, or, if it has none, at growing charges of both signs, up to one that is too great for it, and beyond 4 only as far as its ions' full charges lead. Unpaired electrons are tried where one of those states has a level for them. A listed state needn't be the defect's stable one anywhere in the gap, and at a high charge may include carriers that the host traps beside it. No molecular ion was calculated as an interstitial. The supercell has 48 atoms, and its images lie 11.1 Å apart. There, at one mean-value k-point, away from Γ, VASP relaxed 126 defect structures with PBEsol, and then, with r²SCAN+rVV10, each defect's best at each charge that it held. A relaxation stops, often at its first step in the second functional, once it is predicted to gain under 4 meV more in the first or 8 meV in the second, and that gain is counted. One that runs out of steps may have up to 50 meV left. The size correction (after Kumagai and Oba) uses a static permittivity of 9.7 to 11.2 by axis.", "Aligned by the mean electrostatic potential, HSE06's valence-band top lies 0.34 eV below r²SCAN+rVV10's, and its conduction-band bottom 0.22 eV above r²SCAN+rVV10's, whose gap is 0.65 eV with the supercell's settings. These values leave out spin–orbit coupling, which hardly changes the ground state's gap. The chemical potentials are bounded by the crystal's competing phases, calculated in our DFT code with r²SCAN+rVV10 at 0 K. Any lower form of its own formula is ignored. These energies put the crystal 62 meV per atom above its competing phases of other formulas, so it is taken as level with them, which narrows the chemical potentials' range or fixes them. No growth is in equilibrium with so unstable a crystal. Its own atoms' chemical potentials are on average 0.06 eV higher than those that are used, and one element's may be many times that, which could shift a limit either way.", "p-type limit: 0.05 eV, counted from the valence-band top into the gap. With the Fermi level there, Cd on Ag (+) costs nothing. By HSE06's edges that is too near the edge to tell whether p-type doping is hindered. This is with chemical potentials, counted from the elements at 0 K, of −0.12 eV for Ag, −1.26 eV for Cd, −1.03 eV for Si, 0.00 eV for Te and −0.24 eV for Se, in equilibrium with elemental Te, solid Ag₂Te from the Materials Project, solid SiSe₂ (structure by analogy), solid Cd₄SiSe₆ from the Materials Project and solid Ag₈SiSe₆ from Alexandria. The limit depends on how stable solid Ag₈SiSe₆ really is, for which only a predicted structure was used.", "In that growth, with the Fermi level at the valence-band top, the formation energies, in the order in which the donors would pin it, are −0.05 eV for Cd on Ag (+), 0.51 eV for interstitial Ag (+), 1.73 eV for Si on Ag (3+), 1.25 eV for Si on Cd (2+), 1.92 eV for Te on Ag (3+), 0.65 eV for Te on Cd (+, spin 1/2), 1.54 eV for interstitial Cd (2+), 1.69 eV for Te on Si (2+), 1.70 eV for the Te vacancy (2+), 1.84 eV for the Se vacancy (2+), 1.96 eV for Si on Ag (2+, spin 1/2), 1.03 eV for Se on Ag (+), 1.03 eV for Te on Ag (+), 2.53 eV for interstitial Si (2+), 1.31 eV for Te on Si (+, spin 1/2), 2.66 eV for Cd on Se (2+), 2.68 eV for Cd on Te (2+), 1.52 eV for Si on Cd (+, spin 1/2), 1.94 eV for Ag on Se (+), 1.96 eV for Ag on Te (+), 2.03 eV for interstitial Cd (+, spin 1/2), 2.04 eV for the Te vacancy (+, spin 1/2), 2.38 eV for the Se vacancy (+, spin 1/2), 2.70 eV for Cd on Te (+, spin 1/2), 2.84 eV for Cd on Se (+, spin 1/2) and 3.37 eV for interstitial Si (+, spin 1/2). Where a defect costs more at a greater charge, by these energies it never takes that charge with the Fermi level in the gap. For the SiTeSe₃ vacancy (4+) there is only a rough estimate from PBEsol, by which it would pin the Fermi level later. Cd on Ag (+) has 3 Se at 2.66 Å and 1 Te at 2.78 Å, where Ag had 3 Se at 2.61 to 2.64 Å and 1 Te at 2.77 Å.", "n-type limit: 0.55 eV, counted from the conduction-band bottom into the gap. With the Fermi level there, the Ag vacancy (−) costs nothing. This is with chemical potentials, counted from the elements at 0 K, of 0.00 eV for Ag, −1.01 eV for Cd, −0.54 eV for Si, −0.24 eV for Te and −0.48 eV for Se, in equilibrium with elemental Ag, solid Ag₂Te from the Materials Project, solid SiSe₂ (structure by analogy), solid Cd₄SiSe₆ from the Materials Project and solid Ag₈SiSe₆ from Alexandria.", "In that growth, with the Fermi level at the conduction-band bottom, the formation energies, in the order in which the acceptors would pin it, are −0.55 eV for the Ag vacancy (−), −0.53 eV for Ag on Cd (−), −0.37 eV for the Cd vacancy (2−), 0.36 eV for Cd on Si (2−), 0.50 eV for the Cd vacancy (−, spin 1/2), 2.33 eV for the Si vacancy (4−), 1.81 eV for the Si vacancy (3−, spin 1/2), 2.03 eV for Ag on Te (3−), 1.44 eV for the Te vacancy (2−), 1.47 eV for the Se vacancy (2−), 0.74 eV for Cd on Si (−, spin 1/2), 1.79 eV for Ag on Te (2−, spin 1/2), 2.69 eV for the Se vacancy (3−, spin 1/2), 2.81 eV for Ag on Se (3−), 1.10 eV for Ag on Te (−), 2.30 eV for Si on Te (2−), 4.76 eV for Cd on Te (4−), 2.39 eV for Cd on Te (2−), 2.49 eV for Si on Se (2−), 4.06 eV for Cd on Se (3−, spin 1/2), 2.84 eV for Cd on Se (2−), 1.53 eV for the Se vacancy (−, spin 1/2), 1.55 eV for the Te vacancy (−, spin 1/2), 1.57 eV for Ag on Se (−), 1.84 eV for Si on Te (−, spin 1/2), 2.27 eV for Cd on Te (−, spin 1/2), 2.32 eV for Si on Se (−, spin 1/2) and 2.63 eV for Cd on Se (−, spin 1/2). Where a defect costs more at a greater charge, by these energies it never takes that charge with the Fermi level in the gap. For interstitial Se (2−), interstitial Te (2−), a lower form of Ag on Se (3−), Ag on Te (4−), Cd on Se (4−) and a lower form of Cd on Te (4−) there is only a rough estimate from PBEsol, by which each would pin the Fermi level later. Around the Ag vacancy (−), its 3 nearest Se (at first 2.61 to 2.64 Å away) move about 0.25 Å inwards, and its nearest Te (at first 2.77 Å away) moves about 0.25 Å inwards.", "Interstitial Si (4+), interstitial Si (3+), Se on Ag (3+), Se on Ag (2+), Se on Cd (4+), Se on Cd (2+), Se on Cd (3+), Se on Cd (+), Se on Si (2+), Se on Si (+), Te on Ag (2+), Te on Cd (4+), Te on Cd (2+), Te on Cd (3+), Ag on Se (3+), Ag on Se (2+), Ag on Te (3+), Ag on Te (2+), Cd on Se (4+), Cd on Se (3+), Cd on Te (4+) and Cd on Te (3+) are left out, since each doesn't hold that charge here, and takes electrons from the valence band or from distant atoms. Cd on Te (3−) is left out, since it doesn't hold that charge here, and gives electrons to the conduction band or to distant atoms. Whether a defect holds a charge was tested only in PBEsol or r²SCAN, so a state that is left out might be held with the Fermi level between r²SCAN's band edge and HSE06's. The p-type limit lies beyond r²SCAN's own band edge, so such a state could pin the Fermi level sooner. A hole or an electron in a wide orbital that is made of a band's own states is taken to move with that band's edge from r²SCAN to HSE06. The formation energies above include that change, which is 0.67 eV for Te on Si (2+), 0.34 eV for Te on Si (+, spin 1/2), 0.22 eV for the Se vacancy (3−, spin 1/2) and 0.34 eV for the Cd vacancy (−, spin 1/2)."]}, "run_times": {"this_property": ["Our DFT code, r²SCAN single point, 2 runs (8 atoms): 11 s (45 k-points) and 22 s (180 k-points) on 4 vCPUs (AMD EPYC).", "Our DFT code, r²SCAN single point with band energies (8 atoms, 120 k-points, bands at 195 k-points): 22 s on 16 vCPUs (AMD EPYC).", "Our DFT code, r²SCAN single point with band energies, 2 runs (8 atoms, 120 k-points, bands at 15 k-points): 28 to 32 s each on 4 vCPUs (Intel Xeon).", "Our DFT code, HSE06 single point with band energies (8 atoms, 75 k-points, bands at 1 k-point): 80 s on 16 vCPUs (AMD EPYC).", "Our DFT code, r²SCAN single point with band energies (8 atoms, 100 k-points, bands at 4 k-points): 17 s on 4 vCPUs (AMD EPYC).", "Our DFT code, r²SCAN DFPT Γ-point phonons, permittivity and Born charges with their ground state (8 atoms, 180 k-points, further k-points of its own for the field's response): 2.6 min on 16 vCPUs (AMD EPYC).", "pydefect, finite-size charge corrections, 182 runs: 2 to 3 s each on 4 vCPUs, summing to 6.5 min.", "Its runs, timed or not, include those on the perfect crystal, and any on an element, but not those behind its hull of competing phases."]}}